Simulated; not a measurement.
{"formula": "Ba2TiOF6", "space_group": "Cc", "property": "point defect", "of": {"defect": "interstitial O"}, "method": {"name": "r²SCAN supercell at one k-point, searched from several starting structures in PBEsol, corrected for its size, and set against HSE06's band edges", "program": "VASP 6.6.1, with our DFT code for the band edges and the permittivity, and pydefect 0.10.1 for the correction", "known_error": "This sort of defect wasn't checked systematically, but donors' levels deeper than 0.1 eV were 0.4 eV from measured ones on average, and anion vacancies' 0.6 eV; formation energies were 0.5 eV off for Schottky and Frenkel pairs, nearly all in halides, and a like calculation of neutral oxygen vacancies was 0.8 eV off."}, "notes": ["Charges from +4 to −2 were calculated, in a supercell of 80 atoms whose images lie 11.4 Å apart. There, at one mean-value k-point, away from Γ, VASP relaxed 33 defect structures with PBEsol, and then, with r²SCAN, the best at each charge that the defect held. A relaxation stops, often at its first step in the second functional, once it is predicted to gain under 4 meV more in the first or 8 meV in the second, and that gain is counted. One that runs out of steps may have up to 50 meV left. The size correction (after Kumagai and Oba) uses a static permittivity of 10.6 to 13.0 by axis.", "Each charge's spin was chosen at a k-point that splits degenerate levels, and in PBEsol unless another came close there, so a higher one may be the true one. Only its likeliest places were calculated, so a lower one may have been missed. Only the nearest neighbours are listed, so longer bonds may be left out.", "The remaining notes are on the crystal's structure and ground state.", "In a wide-gap oxide of Ti, V, Nb, Ta, Mo or W, the gap in r²SCAN is typically 0 to 15% below the measured edge of absorption, by our tests."], "caution": "Some of these results are doubtful; see the notes after them.", "structure": {"cell": {"a": 11.411, "b": 9.306, "c": 7.224, "beta": 126.73}, "sites": [["Ba", "4a", 0, 0.1203, 0], ["Ba", "4a", 0.2027, 0.3265, 0.655], ["Ti", "4a", 0.3767, 0.0063, 0.569], ["O", "4a", 0.3723, 0.0632, 0.7934], ["F", "4a", 0.0018, 0.1456, 0.3719], ["F", "4a", 0.0584, 0.4053, 0.1771], ["F", "4a", 0.1872, 0.0863, 0.8903], ["F", "4a", 0.2814, 0.1823, 0.3906], ["F", "4a", 0.3165, 0.4585, 0.0477], ["F", "4a", 0.4769, 0.1687, 0.209]], "relaxed_in": "r²SCAN", "starting_structure": "a measured one from the Crystallography Open Database"}, "values": {"stable_charges": null, "transition_levels": null, "formation_energy_with_fermi_level_at_valence_band_top_eV": null, "formation_energy_with_fermi_level_in_mid_gap_eV": null}, "ground_state": {"method": "r²SCAN", "program": "our DFT code", "energy_above_hull_meV_per_atom": 7, "magnetic_order": "none"}, "notes_on_the_results": {"notes": ["The band edges are HSE06's, by our DFT code, 5.9 eV apart. Aligned by the mean electrostatic potential, HSE06's valence-band top lies 0.86 eV below r²SCAN's, and its conduction-band bottom 0.58 eV above r²SCAN's, whose gap is 4.42 eV with the supercell's settings. Unless it is said below, a deep level stays put while those edges move, so its depth changes by that edge's shift.", "The defect's levels aren't settled, since at a charge of +4 and +3 a run didn't finish or didn't settle.", "The study goes on without counting those runs of the defect, so none of the numbers below is settled. That leaves no calculated state at a charge of +4 and +3, though one there may be stable. It may lie far lower, so any formation energy below may be far too high, and any charge beyond those that were calculated is a guess. As the Fermi level rises through the gap, the defect's charge goes from +2 to +1, then 0, then −2. (+2/+1) lies 0.86 eV above the valence-band top and 5.00 eV below the conduction-band bottom. (+1/0) lies 2.32 eV above the valence-band top and 3.55 eV below the conduction-band bottom. (0/−2) lies 3.64 eV above the valence-band top and 2.23 eV below the conduction-band bottom. It takes more than one electron at once (negative U), and there the charge −1 lies 0.12 eV higher.", "At a charge of −2, it has 1 Ti at 1.73 Å, and one F atom has moved 1.0 Å away from it. At a charge of 0, it has 1 O at 1.44 Å. At a charge of +1, with one unpaired electron and 89% of the atoms' spin on two O, it has 1 O at 1.32 Å. At a charge of +2, it has 1 O at 1.28 Å.", "Formation energy, not settled: 2.47 eV with the Fermi level in mid-gap (−0.72 eV at the valence-band top and −1.99 eV at the conduction-band bottom), under the conditions of growth that favour the defect most, with a chemical potential, counted from the element at 0 K, of −1.10 eV for O, in equilibrium with O₂ gas at 1000 K and 1 bar. Under the conditions that favour it least, it costs 3.45 eV more. Where the energy is below zero, the defect would form until it had moved the Fermi level. These energies put the crystal 7 meV per atom above its competing phases of other formulas, which is within the functional's error, so it is taken as level with them, which narrows the chemical potentials' range or fixes them.", "At a charge of −2 the defect can capture a hole from the valence-band top, which frees 3.51 eV. Its luminescence isn't settled, since its levels aren't, so these numbers are only for information. The atoms then move, by 5.5 amu^½ Å in mass-weighted distance, and give 2.11 eV to phonons, so the emission peaks at 1.41 eV. Of that relaxation, 0.48 eV is the correction for the cell's size, mostly for the ions' polarisation beyond it. The motion and its forces are only those within the cell. By the forces that set off that motion, the phonons' mean energy is 42 meV, and so the Huang–Rhys factor is 50. That makes the band 0.70 eV wide at half its height in the cold, and 0.86 eV at 300 K. The two states' parabolas cross 0.23 eV up, which is the classical barrier to capture without light. Any error in HSE06's gap passes into these energies. This capture is at the level (−1/−2), 3.51 eV above the valence-band top and 2.35 eV below the conduction-band bottom. That isn't among the levels above, since the state at a charge of −1 misses being stable by 0.12 eV where it comes nearest. In that state, with one unpaired electron and 75% of the atoms' spin on one O, it has 1 Ti at 1.90 Å, 2 F at 2.15 Å and 1 Ba at 2.75 Å.", "At a charge of +4 and +3 at least one starting structure didn't settle, or rearranged the whole cell, and is left out."]}, "run_times": {"this_property": ["Our DFT code, r²SCAN single point (20 atoms, 32 k-points): 17 s on 4 vCPUs (AMD EPYC).", "Our DFT code, HSE06 single point with band energies (20 atoms, 18 k-points, bands at 2 k-points): 73 s on 16 vCPUs (AMD EPYC).", "Our DFT code, r²SCAN single point with band energies (20 atoms, 60 k-points, bands at 4 k-points): 47 s on 4 vCPUs (AMD EPYC).", "Our DFT code, r²SCAN DFPT Γ-point phonons, permittivity and Born charges with their ground state (20 atoms, 32 k-points, further k-points of its own for the field's response): 53 s on 16 vCPUs (AMD EPYC).", "pydefect, finite-size charge corrections, 27 runs: 2 to 3 s each on 4 vCPUs, summing to 58 s.", "Its runs, timed or not, include those on the perfect crystal, and any on an element, but not those behind its hull of competing phases."]}}